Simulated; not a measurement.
{"formula": "ZrNbO4F", "space_group": "P222_1", "property": "spin–orbit splittings at the band edges", "method": {"name": "r²SCAN with spin–orbit coupling", "program": "dft", "known_error": "In our tests on 11 semiconductors with no atom heavier than tellurium, r²SCAN's split-off energies were typically 5% under the measured ones (in Carrier and Wei, arXiv:cond-mat/0403409), while its gaps are usually too narrow, and its spin splittings have had only one test against measurement (Sakano et al., arXiv:1205.3005)."}, "notes": ["The bands, and so the gap, were made self-consistent with spin–orbit coupling, with no atom moved.", "Coordinates of k are in the reciprocal axes of the conventional cell.", "The remaining notes are on the crystal's structure and ground state.", "In a wide-gap oxide of Ti, V, Nb, Ta, Mo or W, the gap in r²SCAN is typically 0 to 15% below the measured edge of absorption, by our tests."], "structure": {"cell": {"a": 4.147, "b": 6.215, "c": 7.241}, "sites": [["Zr", "2c", 0, 0.4548, 0.25], ["Nb", "2a", 0.9051, 0, 0], ["O", "2a", 0.4809, 0, 0], ["O", "2c", 0, 0.1103, 0.25], ["O", "4e", 0.0151, 0.3097, 0.5554], ["F", "2d", 0.5, 0.4361, 0.25]], "relaxed_in": "r²SCAN", "starting_structure": "a calculated one, made by putting other elements into a structure from the Materials Project or the Crystallography Open Database and relaxing it with the learned potential PET-OMat"}, "values": {"r²SCAN_gap_without_the_coupling_eV": 3.6, "r²SCAN_gap_with_the_coupling_eV": 3.58, "valence_top_at": "zone-boundary point k = (0.5, 0, 0)", "conduction_bottom_at": "Γ", "valence_spin_splitting_meV": 0, "valence_spin_splitting_coefficient_α_eV_Å": "under 0.05", "conduction_spin_splitting_meV": 0, "conduction_spin_splitting_coefficient_α_eV_Å": 0.07}, "ground_state": {"method": "r²SCAN", "program": "dft", "energy_above_hull_meV_per_atom": 37, "magnetic_order": "none"}, "notes_on_the_results": {"notes": ["Without the coupling, the valence edge at the zone-boundary point k = (0.5, 0, 0) has three levels within 194 meV. With it, the second pair of levels there lies 62 meV lower than the first, and the third 197 meV lower. The closest fit to one threefold level has a split-off energy of 33 meV. That doesn't count as a value, since unrelated levels can fit so small an energy by chance.", "Without the coupling, the conduction edge isn't a threefold level that lies clear of the other bands, so it gets no split-off energy.", "Spins at the valence edge: the band's two branches lie within 1 meV of each other. Near the zone-boundary point k = (0.5, 0, 0) they have no splitting that is linear in k, or one with a coefficient under 0.05 eV Å. The fit gives about 0.043, which is too small to be resolved here.", "Spins at the conduction edge: the band's two branches lie within 1 meV of each other. Near Γ they part by 2αk, with a linear coefficient α of 0.07 eV Å along [0 1 0], under 0.05 along [0 0 1], and next to nothing at right angles to both. The spins turn the opposite way to k as k goes round the point, in Dresselhaus's pattern. Their component along any one axis makes up at most 68% of their squared length, with each direction of k weighted by its splitting squared. Rashba's pattern makes up 0% of the spins' squared length, with the same weights."]}, "run_times": {"this_property": ["r²SCAN+SOC single point with band energies (14 atoms, 48 k-points, with a search for the band edges over many further k-points): 34 s on 16 vCPUs (AMD EPYC)."]}}